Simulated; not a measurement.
{"formula": "Lu2Ni21B6", "space_group": "Fm-3m", "property": "plasma frequency and Fermi velocity", "method": {"name": "r²SCAN", "program": "The DFT code and BoltzTraP2 26.3.1", "known_error": "In our tests on 28 metals, its plasma frequencies missed the measured ones by 13% in the median and were mostly too high, most of all in the magnets Fe and FeSn, at 1.7 and 2.6 times the measured."}, "notes": ["BoltzTraP2 interpolated the bands from 35 irreducible k-points. The sums over the Fermi surface are at 300 K, without spin–orbit coupling. The plasma frequency is Drude's, unscreened. All electrons are taken to have one mean free path λ, which isn't calculated. Correlations that make electrons heavier are left out.", "These are the figures of the magnetic order that is given, and can change much with that order."], "caution": "The crystal's structure or ground state is in some doubt; see the notes after the results.", "values": {"plasma_frequency_eV": 2.77, "rms_fermi_velocity_1e5_m_per_s": 2.55, "resistivity_times_mean_free_path_1e-16_ohm_m2": 19.7, "spin_polarisation_of_current_percent": 28}, "structure": {"cell": {"a": 10.539}, "sites": [["Lu", "8c", 0.25, 0.25, 0.25], ["Ni", "4a", 0, 0, 0], ["Ni", "32f", 0.3873, 0.3873, 0.3873], ["Ni", "48h", 0, 0.1686, 0.1686], ["B", "24e", 0.2706, 0, 0]], "relaxed_in": "r²SCAN", "starting_structure": "a calculated one from the Materials Project"}, "ground_state": {"method": "r²SCAN", "program": "dft", "energy_above_hull_meV_per_atom": 0, "magnetic_order": "ferromagnetic"}, "notes_on_the_results": {"notes": ["The mean plasma frequency is 2.21 eV for the majority spin and 1.66 eV for the minority spin, which add in squares. In these sums the two spins have 0.21 and 0.25 states per eV and atom, with root-mean-square velocities of 3.03 and 2.07 × 10⁵ m/s. With one relaxation time, the current's spin polarisation is 28%, in favour of the majority spin.", "The remaining notes are on the crystal's structure and ground state.", "DFT often gives a metal weak moments that the real one lacks, so this one's may not be real."]}, "run_times": {"this_property": ["r²SCAN single point with band energies, 4 runs (29 atoms, 8×8×8 k-mesh, spin-polarised): from 55 s (bands at 35 k-points) to 4.0 min (bands at 160 k-points) on 16 vCPUs (Intel Xeon), summing to 8.4 min.", "BoltzTraP2, band interpolation and Boltzmann transport, 2 runs (29 atoms, 32 bands): 11 s (20 irreducible k-points) and 12 s (35 irreducible k-points) on 4 vCPUs (AMD EPYC).", "Together these used 2.3 vCPU-hours."]}}